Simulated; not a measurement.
{"formula": "Y3Ni3Ga", "space_group": "Cmcm", "property": "relaxed structure and formation energy", "method": {"name": "r²SCAN", "program": "dft", "known_error": "On alloys and other crystals with few anions or none in our tests, it missed measured formation enthalpies by 0.05 eV per atom and volumes by 1.5% on average. Its competing phases and elements may have used any of our builds. Put on one zero, their energies agreed within 0.13 meV per atom in nine of ten, but about one magnetic run in fifty ended in another state."}, "notes": ["A learned potential took the relaxation's first steps, and DFT finished it. No distortion of lower symmetry was looked for, except any that an order of spins or orbitals brings, so the crystal may be unstable against one.", "The hull is built from a list of measured and predicted phases of these elements, in the same method. Most of those were relaxed by a learned potential and then loosely by DFT, which in a few left the potential's cell as it was.", "In our tests the cohesive energies of 22 transition metals missed by 0.4 eV per atom on average, and a compound carries its elements' errors in proportion.", "The states at the Fermi level are averaged over about 0.1 eV.", "A label such as Y1 counts that element's sites, in the structure's order.", "The formation energy is relative to hcp Y (ferromagnetic in r²SCAN, unlike the real metal; the moments lower that metal by about 40 meV per Y atom), ferromagnetic fcc Ni and α-Ga.", "Our list of phases has no other structure of this formula, so none was compared."], "values": {"formation_energy_eV_per_atom": -0.492, "energy_above_hull_meV_per_atom": 10, "cohesive_energy_eV_per_atom": 4.66, "band_gap_eV": 0.0, "states_at_fermi_level_per_eV_per_atom": 0.72, "unenhanced_sommerfeld_coefficient_mJ_per_K2_per_mol_of_atoms": 1.69, "density_g_per_cm3": 6.43, "volume_Å3_per_atom": 18.9, "magnetic_order": "none", "dimensions_of_bonding": 3, "is_polar": false, "nearest_neighbours_Å": {"Ni–Ni": 2.45, "Ni–Ga": 2.47, "Y–Ni": 2.84}, "neighbours": {"Y1": "7 Ni (2 at 2.84, 1 at 2.96 and 4 at 3.03 Å), 2 Ga at 3.28 Å and 6 Y (2 at 3.39 and 4 at 3.52 Å)", "Y2": "6 Ni (2 at 2.86, 2 at 2.92 and 2 at 2.93 Å), 3 Ga (1 at 3.13 and 2 at 3.23 Å) and 5 Y (1 at 3.39, 2 at 3.48 and 2 at 3.52 Å)", "Ni1": "2 Ni at 2.45 Å (119° apart) and 7 Y (2 at 2.84, 4 at 2.93 and 1 at 2.96 Å)", "Ni2": "2 Ni at 2.45 and 2.77 Å, 2 Ga at 2.47 Å and 6 Y (2 at 2.86, 2 at 2.92 and 2 at 3.03 Å)", "Ga": "4 Ni at 2.47 Å and 8 Y (2 at 3.13, 4 at 3.23 and 2 at 3.28 Å) [icosahedron]"}, "lowest_mixture_of_other_formulas": [{"formula": "Y2Ni2Ga", "space_group": "Immm", "share_of_atoms": 0.714, "formation_energy_eV_per_atom": -0.554, "structure_is_from": "the Materials Project"}, {"formula": "YNi", "space_group": "Pnma", "share_of_atoms": 0.286, "formation_energy_eV_per_atom": -0.374, "structure_is_from": "the Materials Project"}], "energy_above_that_mixture_meV_per_atom": 10}, "structure": {"cell": {"a": 4.097, "b": 9.845, "c": 13.116}, "sites": [["Y", "4c", 0, 0.0026, 0.25], ["Y", "8f", 0, 0.2866, 0.1035], ["Ni", "4c", 0, 0.7023, 0.25], ["Ni", "8f", 0, 0.4238, 0.5888], ["Ga", "4a", 0, 0, 0]], "relaxed_in": "r²SCAN", "before_relaxation": {"source": "a calculated one from the Alexandria database", "space_group": "Cmcm", "cell": {"a": 4.106, "b": 9.923, "c": 13.237}, "sites": [["Y", "4c", 0, 0.0036, 0.25], ["Y", "8f", 0, 0.2872, 0.1037], ["Ni", "4c", 0, 0.7066, 0.25], ["Ni", "8f", 0, 0.4229, 0.5899], ["Ga", "4a", 0, 0, 0]]}}, "notes_on_the_results": {"notes": ["The relaxed crystal is itself among the listed phases, one built by analogy.", "No lower state came from starting with parallel or opposed spins."]}, "run_times": {"relaxation_and_ground_state": ["The learned potential PET-OMat, first guess at the structure, which DFT may not use (14 atoms): 10 s on 4 vCPUs (AMD EPYC).", "r²SCAN single point, 2 runs (14 atoms): 22 s (180 k-points, light settings) and 25 s (40 k-points, spin-polarised) on 4 vCPUs (AMD EPYC).", "r²SCAN single point, 9 runs: from 13 s (14 atoms, 384 k-points) to 41 s (28 atoms, 90 k-points, spin-polarised, light settings) on 16 vCPUs, summing to 3.2 min.", "r²SCAN relaxation (14 atoms, 180 k-points, 6 steps): 18 s on 16 vCPUs (Intel Xeon).", "r²SCAN single point with band energies (14 atoms, 160 k-points, bands at 169 k-points): 14 s on 16 vCPUs (AMD EPYC).", "Together these used 63 vCPU-minutes."]}}